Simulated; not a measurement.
{"formula": "LiTiF5", "space_group": "C2/c", "property": "point defect", "of": {"defect": "Li vacancy"}, "method": {"name": "HSE06 supercell at one k-point, with the atoms held where r²SCAN left them after a search in PBEsol, and corrected for its size", "program": "VASP 6.6.1, with our DFT code for the band gap and the permittivities, and pydefect 0.10.1 for the correction"}, "notes": ["Charges from +3 to −1 were calculated, in a supercell of 70 atoms whose images lie 10.1 Å apart. There, at one mean-value k-point, away from Γ, VASP relaxed 13 defect structures with PBEsol, and then, with r²SCAN, the best at each charge that the defect held. A relaxation stops, often at its first step in the second functional, once it is predicted to gain under 4 meV more in the first or 8 meV in the second, and that gain is counted. One that runs out of steps may have up to 50 meV left. The size correction (after Kumagai and Oba) uses a static permittivity of 5 to 26 by axis.", "Only the nearest neighbours are listed, so longer bonds may be left out.", "The remaining notes are on the crystal's structure and ground state.", "The gap of a halide in r²SCAN is typically 25 to 35% too narrow, by our tests."], "caution": "Some of these results are doubtful; see the notes after them.", "values": {"host_band_gap_eV": 6.38, "stable_charges": [1, -1], "transition_levels": [{"charges": "+1/-1", "above_valence_band_eV": 1.64, "below_conduction_band_eV": 4.74}]}, "structure": {"cell": {"a": 8.129, "b": 6.733, "c": 7.559, "beta": 118.66}, "sites": [["Li", "4e", 0, 0.4414, 0.25], ["Ti", "4a", 0, 0, 0], ["F", "4e", 0, 0.9296, 0.25], ["F", "8f", 0.0299, 0.2632, 0.4564], ["F", "8f", 0.2445, 0.4653, 0.861]], "relaxed_in": "r²SCAN", "starting_structure": "a calculated one from the Alexandria database"}, "ground_state": {"method": "r²SCAN", "program": "our DFT code", "energy_above_hull_meV_per_atom": 12, "magnetic_order": "none"}, "notes_on_the_results": {"notes": ["VASP then ran HSE06 on three of the defect's structures and on the perfect cell, with the atoms held. Those are the states that were stable in r²SCAN or might become so, and the hybrid hasn't tested any other charge. The valence-band top is the perfect cell's highest level, moved by r²SCAN's step from its k-point to the true top, and the gap of 6.4 eV is HSE06's by our DFT code.", "As the Fermi level rises through the gap, the defect's charge goes from +1 to −1. (+1/−1) lies 1.64 eV above the valence-band top and 4.74 eV below the conduction-band bottom. It takes more than one electron at once (negative U), and there the charge 0 lies 0.35 eV higher.", "Counting from the valence-band top, the study from r²SCAN's energies, in the same gap, has (+1/−1) at 1.50 eV.", "At a charge of −1, one Li atom nearby moves 1.0 Å towards the site, and then has 4 F at 1.83 to 1.90 Å, while one other Li atom moves 0.8 Å towards the site. At a charge of +1, one F atom nearby moves 1.2 Å, and then has 1 F at 1.42 Å.", "At a charge of +1, HSE06 leaves a force of 1.6 eV/Å, net of any in the perfect cell, on an atom, so that state might gain up to some tenths of an eV by relaxing.", "HSE06 often makes so wide a gap too narrow, by a few tenths of an eV or, in the widest, by over 2 eV, so levels may lie further from one edge or both than is given, and one just inside the true gap may be missed."], "on_the_method": {"known_error": "This sort of defect wasn't checked systematically, but donors' levels deeper than 0.1 eV were 0.3 eV from measured ones on average, and anion vacancies' 0.5 eV."}}, "run_times": {"this_property": ["Our DFT code, r²SCAN single point (14 atoms, 63 k-points): 12 s on 4 vCPUs (Intel Xeon).", "Our DFT code, HSE06 single point with band energies (14 atoms, 32 k-points, bands at 1 k-point): 27 s on 16 vCPUs (Intel Xeon).", "Our DFT code, r²SCAN single point with band energies (14 atoms, 128 k-points, bands at 4 k-points): 10 s on 4 vCPUs (Intel Xeon).", "Our DFT code, r²SCAN DFPT Γ-point phonons, permittivity and Born charges with their ground state (14 atoms, 63 k-points, further k-points of its own for the field's response): 40 s on 16 vCPUs (Intel Xeon).", "pydefect, finite-size charge corrections, 14 runs: 2 to 3 s each on 4 vCPUs, summing to 30 s.", "Its runs, timed or not, include those on the perfect crystal, and the semilocal search for the defect's structures."]}}